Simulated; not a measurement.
{"formula": "Ge(TeO3)2", "space_group": "P2_1/c", "property": "point defect", "of": {"defect": "Sb on Ge's site"}, "method": {"name": "r²SCAN supercell at one k-point, searched from several starting structures in PBEsol, relaxed in VASP, given its energies by single points in our DFT code, corrected for its size, and set against HSE06's band edges", "program": "VASP 6.6.1 for the supercells' structures, with our DFT code for their energies, our DFT code for the band edges and the permittivity, and pydefect 0.10.1 for the correction", "known_error": "Twenty donors' levels were 0.15 eV from measured ones on average, but the seven deeper than 0.1 eV were 0.4 off and the worst 1.4; formation energies were 0.5 eV off for Schottky and Frenkel pairs, nearly all in halides, and a like calculation of neutral oxygen vacancies was 0.8 eV off. All those tests but the oxygen vacancies' had VASP's energies for the supercells, and not our DFT code's. The cells weren't relaxed again in our DFT code, which would usually change the energies only slightly. A capture's relaxation and emission peak are more sensitive to that."}, "notes": ["Charges from +1 to −1 were calculated, in a supercell of 72 atoms whose images lie 10.5 Å apart. There, at one mean-value k-point, away from Γ, VASP relaxed twelve defect structures with PBEsol, and then, with r²SCAN, the best at each charge that the defect held. A relaxation stops, often at its first step in the second functional, once it is predicted to gain under 4 meV more in the first or 8 meV in the second, and that gain is counted. One that runs out of steps may have up to 50 meV left. The size correction (after Kumagai and Oba) uses a static permittivity of 7.6 to 9.2 by axis.", "The remaining notes are on the crystal's structure and ground state.", "The gap in r²SCAN is typically 20 to 30% too narrow, by our tests."], "caution": "Some of these results are doubtful; see the notes after them.", "values": {"host_band_gap_eV": 5.38, "stable_charges": [1, -1], "transition_levels": [{"charges": "+1/-1", "above_valence_band_eV": 3.98, "below_conduction_band_eV": 1.4}], "formation_energy_with_fermi_level_at_valence_band_top_eV": {"+1": -2.58, "0": 1.86, "-1": 5.38}, "formation_energy_with_fermi_level_in_mid_gap_eV": 0.11, "growth_for_these_energies": {"favours_the_defect": "most", "chemical_potentials_from_elements_at_0_K_eV": {"Sb": -1.32, "Ge": -2.4}, "in_equilibrium_with": ["solid TeO₂ from the Materials Project", "solid SbO₂ from the Materials Project"]}, "capture_of_a_carrier": {"charge_before": -1, "captures": "hole", "zero_phonon_line_eV": 3.52, "relaxation_energy_eV": 1.5, "mean_phonon_energy_meV": 42, "huang_rhys_factor": null, "classical_barrier_to_nonradiative_capture_eV": 0.68, "emission_peak_if_radiative_eV": 2.02, "emission_width_at_300_K_eV": 0.72}}, "structure": {"cell": {"a": 5.249, "b": 7.129, "c": 8.955, "beta": 124.51}, "sites": [["Ge", "2a", 0, 0, 0], ["Te", "4e", 0.3, 0.1565, 0.7804], ["O", "4e", 0.1867, 0.0877, 0.2383], ["O", "4e", 0.2742, 0.7076, 0.588], ["O", "4e", 0.2882, 0.1477, 0.9887]], "relaxed_in": "r²SCAN", "starting_structure": "a measured one from the Crystallography Open Database"}, "ground_state": {"method": "r²SCAN", "program": "our DFT code", "energy_above_hull_meV_per_atom": 0, "magnetic_order": "none"}, "notes_on_the_results": {"notes": ["Aligned by the mean electrostatic potential, HSE06's valence-band top lies 0.62 eV below r²SCAN's, and its conduction-band bottom 0.30 eV above r²SCAN's, whose gap is 4.46 eV with the supercell's settings. These values leave out spin–orbit coupling, which narrows the ground state's gap by 0.09 eV. Unless it is said below, a deep level stays put while those edges move, so its depth changes by that edge's shift.", "The formation energies and levels are from single points in our DFT code with r²SCAN, at the same k-point, on the structures that VASP relaxed: the perfect cell's and the defect's at charges of +1, 0 and −1. The elements' energies are our DFT code's too, as the chemical potentials are. The structures, the spins, the orbitals that decide which states count and the relaxation that follows a capture are VASP's. So are r²SCAN's own gap and band edges above, and the energy by which the perfect crystal traps a carrier, which therefore compares only roughly with the energies here.", "The level (+1/−1) takes more than one electron at once (negative U), and there the charge 0 lies 0.46 eV higher.", "At a charge of +1, it has 6 O at 1.98 Å, where Ge had 6 O at 1.89 Å. At a charge of −1, it has 5 O at 2.03 to 2.16 Å, where Ge had 6 O at 1.89 Å (of which 1 O is now 2.97 Å away), and one O atom has moved 1.1 Å away from the defect's site.", "At a charge of −1 the defect can capture a hole from the valence-band top, which frees 3.52 eV. The atoms then move, by 9.7 amu^½ Å in mass-weighted distance, and give 1.50 eV to phonons, so the emission peaks at 2.02 eV. Of that relaxation, 0.28 eV is the correction for the cell's size, mostly for the ions' polarisation beyond it. The motion and its forces are only those within the cell. By the forces that set off that motion, the phonons' mean energy is 42 meV, and so the Huang–Rhys factor is 36. That makes the band 0.59 eV wide at half its height in the cold, and 0.72 eV at 300 K. The two states' parabolas cross 0.68 eV up, which is the classical barrier to capture without light. Any error in HSE06's gap passes into these energies. This capture is at the level (0/−1), 3.52 eV above the valence-band top and 1.86 eV below the conduction-band bottom. That isn't among the levels above, since the state at a charge of 0 misses being stable by 0.46 eV where it comes nearest. In that state, with one unpaired electron, it has 6 O at 2.08 Å, where Ge had 6 O at 1.89 Å. Stiff modes rule the phonons' mean energy, and far softer ones the atoms' motion, so that Huang–Rhys factor can't be trusted. The hole is taken from its band's edge, though by this method it first traps itself in this crystal, by 0.50 eV, which would lower the zero-phonon line by as much. In our tests in GaN, this method's emission peaks were 0.15 to 0.9 eV too low.", "O₂ is taken as no richer than at 1000 K and 1 bar, and all else is at 0 K. With the Fermi level less than 2.58 eV above the valence-band top its energy is below zero, so it would form until it had pushed the Fermi level back.", "Only the nearest neighbours are listed, so longer bonds may be left out. HSE06 often makes so wide a gap too narrow, by a few tenths of an eV or, in the widest, by over 2 eV, so levels may lie further from one edge or both than is given, and one just inside the true gap may be missed. The edges' error also passes into the formation energies of charged states, and of those with a shallow or localised carrier."]}, "run_times": {"this_property": ["Our DFT code, r²SCAN single point, 5 runs: from 9 s (18 atoms, 36 k-points) to 2.1 min (72 atoms, 1 k-point, spin-polarised) on 4 vCPUs, summing to 5.2 min.", "Our DFT code, HSE06 single point with band energies (18 atoms, 24 k-points, bands at 4 k-points): 73 s on 16 vCPUs (AMD EPYC).", "Our DFT code, r²SCAN single point with band energies (18 atoms, 64 k-points, bands at 4 k-points): 19 s on 4 vCPUs (AMD EPYC).", "Our DFT code, r²SCAN DFPT Γ-point phonons, permittivity and Born charges with their ground state (18 atoms, 36 k-points, further k-points of its own for the field's response): 38 s on 16 vCPUs (AMD EPYC).", "pydefect, finite-size charge corrections, 12 runs: 2 to 3 s each on 4 vCPUs (AMD EPYC), summing to 27 s.", "Its runs, timed or not, include those on the perfect crystal, and any on an element, but not those behind its hull of competing phases."]}}